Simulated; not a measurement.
{"formula": "Li2FeSnO4", "space_group": "C2/c", "property": "band gap", "method": {"name": "HSE06, without phonons or spin–orbit coupling, but for the values that name the coupling", "program": "dft", "known_error": "In our tests on 44 magnetic insulators of 3d metals, HSE06 missed the measured gap, mostly an edge of absorption, by 0.7 eV on average, and was usually too wide."}, "notes": ["Whether the gap is direct is judged in the zone of the magnetic cell, which is twice as large as the crystal's primitive cell and folds its bands.", "That is with the moments along c, and is only an estimate, since a magnet's band edges may be other states in the two methods.", "The remaining notes are on the crystal's structure and ground state.", "r²SCAN+U can choose the wrong magnetic order, or give one to a crystal that really has none."], "caution": "The crystal's structure or ground state is in some doubt; see the notes after the results.", "structure": {"cell": {"a": 8.416, "b": 8.789, "c": 6.056, "beta": 133.19}, "sites": [["Li", "4a", 0, 0, 0], ["Li", "4c", 0.25, 0.25, 0], ["Fe", "4b", 0, 0.5, 0], ["Sn", "4d", 0.25, 0.25, 0.5], ["O", "8f", 0.0116, 0.2478, 0.0239], ["O", "8f", 0.2428, 0.4825, 0.498]], "relaxed_in": "r²SCAN+U (U = 2.5 eV on Fe)", "starting_structure": "a calculated one from the Materials Project"}, "values": {"band_gap_eV": 2.11, "gap_type": "direct", "least_direct_gap_eV": 2.11, "band_gap_with_spin_orbit_eV": 2.11, "sizes_of_the_largest_moments_within_atomic_spheres_μB": {"Fe": 3.43}}, "ground_state": {"method": "r²SCAN+U", "program": "dft", "energy_above_hull_meV_per_atom": 35, "band_gap_eV": 1.7, "band_gap_with_spin_orbit_eV": 1.7, "magnetic_order": "antiferromagnetic"}, "notes_on_the_results": {"notes": ["Spin–orbit coupling doesn't change the gap in r²SCAN+U on this structure, and so is taken not to change HSE06's.", "The remaining notes are on the crystal's structure and ground state.", "The lowest calculated mixture of competing phases rests on the fitted energy of Fe, with which that metal's compounds are usually off by 0.1 eV for each of its atoms, and seldom by over 0.3. Alloys and other metal-rich compounds of Fe are left out in r²SCAN+U, and one of them might lower the mixture."]}, "run_times": {"this_property": ["HSE06 single point with band energies, 2 runs (32 atoms, 24 k-points, bands at 4 k-points, spin-polarised): 89 to 99 s each on 16 vCPUs (AMD EPYC).", "PBEsol+U single point, 2 runs (32 atoms, 8 k-points, spin-polarised): 18 to 21 s each on 4 vCPUs (Intel Xeon).", "PBEsol+U search for the lowest filling of the orbitals (32 atoms, 8 k-points, spin-polarised, light settings): 74 s on 4 vCPUs (Intel Xeon 6975P-C).", "Together these used 58 vCPU-minutes."]}}